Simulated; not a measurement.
{"formula": "Zr2Se3", "space_group": "P2_1/m", "property": "relaxed structure and formation energy", "method": {"name": "r²SCAN", "program": "dft", "known_error": "On compounds other than oxides and halides in our tests, it missed measured formation enthalpies by 0.06 eV per atom and volumes by 1.6% on average. Its competing phases and elements may have used any of our builds. Put on one zero, their energies agreed within 0.13 meV per atom in nine of ten, but about one magnetic run in fifty ended in another state."}, "notes": ["A learned potential took the relaxation's first steps, and DFT finished it. No distortion of lower symmetry was looked for, except any that an order of spins or orbitals brings, so the crystal may be unstable against one.", "The hull is built from a list of measured and predicted phases of these elements, in the same method. Most of those were relaxed by a learned potential and then loosely by DFT, which in a few left the potential's cell as it was.", "In our tests the cohesive energies of 22 transition metals missed by 0.4 eV per atom on average, and a compound carries its elements' errors in proportion.", "A label such as Zr1 counts that element's sites, in the structure's order.", "The formation energy is relative to ω-Zr (lower in r²SCAN than its usual form) and trigonal Se."], "caution": "Some of these results are doubtful; see the notes after them.", "values": {"formation_energy_eV_per_atom": -1.565, "energy_above_hull_meV_per_atom": 25, "cohesive_energy_eV_per_atom": 5.36, "band_gap_eV": 0.0, "states_at_fermi_level_per_eV_per_atom": 0.12, "unenhanced_sommerfeld_coefficient_mJ_per_K2_per_mol_of_atoms": 0.28, "density_g_per_cm3": 5.79, "volume_Å3_per_atom": 24.05, "magnetic_order": "none", "dimensions_of_bonding": 3, "is_polar": false, "nearest_neighbours_Å": {"Zr–Se": 2.66}, "neighbours": {"Zr1": "6 Se at 2.66 to 2.80 Å and 1 Zr at 3.22 Å [ZrSe₆ octahedron, angles 86 to 93°]", "Zr2": "6 Se at 2.68 to 2.87 Å and 3 Zr (1 at 3.22 and 2 at 3.57 Å) [ZrSe₆ octahedron, angles 84 to 97°]", "Se1": "4 Zr (1 at 2.68, 2 at 2.71 and 1 at 2.72 Å)", "Se2": "3 Zr (2 at 2.66 and 1 at 2.68 Å)", "Se3": "5 Zr (2 at 2.76, 2 at 2.80 and 1 at 2.87 Å)"}, "lowest_mixture_of_other_formulas": [{"formula": "ZrSe2", "space_group": "P-3m1", "share_of_atoms": 0.6, "formation_energy_eV_per_atom": -1.577, "structure_is_from": "the Materials Project"}, {"formula": "ZrSe", "space_group": "P-6m2", "share_of_atoms": 0.4, "formation_energy_eV_per_atom": -1.554, "structure_is_from": "the Materials Project"}], "energy_above_that_mixture_meV_per_atom": 3}, "structure": {"cell": {"a": 6.76, "b": 3.809, "c": 9.608, "beta": 103.56}, "sites": [["Zr", "2e", 0.1394, 0.25, 0.1555], ["Zr", "2e", 0.2768, 0.25, 0.4995], ["Se", "2e", 0.5262, 0.25, 0.3196], ["Se", "2e", 0.7513, 0.25, 0.0054], ["Se", "2e", 0.9714, 0.25, 0.6627]], "relaxed_in": "r²SCAN", "before_relaxation": {"source": "a calculated one from the Alexandria database", "space_group": "P2_1/m", "cell": {"a": 6.715, "b": 3.76, "c": 9.79, "beta": 103.63}, "sites": [["Zr", "2e", 0.1326, 0.25, 0.1511], ["Zr", "2e", 0.2766, 0.25, 0.4995], ["Se", "2e", 0.5232, 0.25, 0.3183], ["Se", "2e", 0.7429, 0.25, 0.0051], ["Se", "2e", 0.977, 0.25, 0.6655]]}}, "notes_on_the_results": {"notes": ["The states at the Fermi level are averaged over about 0.1 eV. Its bands overlap so little that this average may be what gives it most of them, so they and the Sommerfeld coefficient are only rough.", "Through its 6 Se, Zr1 shares a face with 1 Zr, edges with 4 Zr, and corners with 6 Zr (Zr–Se–Zr 127 to 132°). Through its 6 Se, Zr2 shares a face with 1 Zr, edges with 6 Zr, and corners with 6 Zr (Zr–Se–Zr 127 to 132°).", "The crystal lies 25 meV per atom above another structure of this formula, one built by analogy with a form of Hf₂Se₃, in space group Cc. That structure has a formation energy of −1.590 eV per atom and 23.4 Å³ per atom, and is listed with 20 atoms in its primitive cell. On its own mesh of k-points, that structure's gap is zero in r²SCAN.", "No lower state came from starting with parallel spins.", "It has no gap, as the valence and conduction bands overlap, by at least 0.04 eV.", "Its bands, in r²SCAN, touch or overlap only slightly, and that functional can close a real gap."]}, "run_times": {"relaxation_and_ground_state": ["The learned potential PET-MAD, first guess at the structure, which DFT may not use (10 atoms): 11 s on 4 vCPUs (AMD EPYC).", "r²SCAN single point, 2 runs (10 atoms): 25 s (36 k-points, spin-polarised) and 28 s (144 k-points, light settings) on 4 vCPUs (Intel Xeon).", "r²SCAN single point, 3 runs (10 atoms): from 12 s (144 k-points, spin-polarised, light settings) to 21 s (360 k-points) on 16 vCPUs (Intel Xeon), summing to 48 s.", "r²SCAN relaxation (10 atoms, 150 k-points, 8 steps): 22 s on 16 vCPUs (Intel Xeon).", "r²SCAN single point with band energies, 2 runs (10 atoms, 180 k-points): 10 s (bands at 32 k-points) and 20 s (bands at 270 k-points) on 16 vCPUs (Intel Xeon).", "r²SCAN single point with band energies (10 atoms, 180 k-points, bands at 15 k-points): 39 s on 4 vCPUs (Intel Xeon).", "Together these used 34 vCPU-minutes."]}}